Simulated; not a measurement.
{"formula": "FeNi4Zn", "space_group": "C2/m", "property": "magnetic ground state among collinear orders", "method": {"name": "r²SCAN", "program": "dft", "known_error": "On metals of V to Ni other than oxides and halides in our tests, it told rightly whether a magnet has a net moment or is an antiferromagnet in 82 of 96, made strong magnets' net moments 14% too large on average, and gave moments to 13 of 22 that have no magnetic order. Its competing phases and elements may have used any of our builds. Put on one zero, their energies agreed within 0.13 meV per atom in nine of ten, but about one magnetic run in fifty ended in another state."}, "notes": ["The moments are spins alone, and a site's is that within a sphere whose radius is about 0.4 of its atom's shortest bond.", "A label such as Ni1 counts that element's sites, in the structure's order.", "Moments that are too large can reverse the polarisation's sign, as they do in iron.", "r²SCAN puts the magnetic metals Cr, Fe and Co too low in energy beside many of their compounds, so one that has been made can seem unstable, most of all where that element is among its competing phases.", "In our tests r²SCAN made most magnetic metals' net moments too large, a few by over half. A weak moment can be several times too large, and even a large one may not be real."], "caution": "Some of these results are doubtful; see the notes after them.", "values": {"magnetic_order": "ferromagnetic", "kind_of_order_is_decided_in_this_method": false, "net_moment_μB_per_formula_unit": 4.92, "magnetisation_T": 0.86, "site_moments_μB": {"Fe": 3.05, "Ni1": 0.59, "Ni2": 0.51}, "spin_polarisation_at_fermi_level_percent": -61, "list_of_orders": [{"order": "parallel spins", "energy_meV_per_magnetic_atom": 0}, {"order": "spins opposed in none of the Fe–Fe pairs at 2.54 Å, none at 4.37 Å and half at 6.55 Å", "energy_meV_per_magnetic_atom": 3.2}, {"order": "spins opposed in none of the Fe–Fe pairs at 2.54 Å, none at 4.37 Å and all at 6.55 Å", "energy_meV_per_magnetic_atom": 7.7}, {"order": "spins opposed in none of the Fe–Fe pairs at 2.54 Å, all at 4.37 Å and none at 6.55 Å", "energy_meV_per_magnetic_atom": 27}, {"order": "spins opposed in all of the Fe–Fe pairs at 2.54 Å, half at 4.37 Å and half at 6.55 Å", "energy_meV_per_magnetic_atom": 58}]}, "structure": {"cell": {"a": 8.357, "b": 2.536, "c": 6.903, "beta": 114.43}, "sites": [["Fe", "2a", 0, 0, 0], ["Ni", "4i", 0.3327, 0, 0.1618], ["Ni", "4i", 0.3324, 0, 0.6698], ["Zn", "2c", 0, 0, 0.5]], "relaxed_in": "r²SCAN", "starting_structure": "a calculated one from the Alexandria database"}, "ground_state": {"method": "r²SCAN", "program": "dft", "energy_above_hull_meV_per_atom": 96}, "notes_on_the_results": {"notes": ["By their coarse meshes of k-points, the list's energies can be several meV off.", "The polarisation is averaged over about 0.1 eV, and is negative since it favours the minority spin.", "The magnetic order is undecided, since the lowest states are too close to rank with confidence. One of them has opposed spins and no net moment, and the values are for another.", "This is the lowest state found from 11 collinear starts. The list's distances and energies, per Fe or Ni atom, are from rougher runs with fewer k-points, on the structure relaxed from parallel spins. With the two compared states relaxed and with the full k-points, the best other state of short period (spins opposed in none of the pairs at 2.54 Å, none at 4.37 Å and all at 6.55 Å) lies 7.0 meV per Fe or Ni atom higher. An order that turns over less often, as with two layers up and two down, or unevenly, as with one spin in four, lies closer to parallel spins, at +3.3 meV per Fe or Ni atom with the full k-points, but isn't counted as the best other state. The list leaves out further states, from +28 up."]}}